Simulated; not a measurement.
{"material": "Na(110) on CaTiO₃(001) (orthorhombic perovskite structure)", "family": "metal films on oxides and halides", "design": {"metal": "Na(110)", "substrate": "CaTiO3(001)"}, "interface": "Na(110) on CaTiO₃(001) (orthorhombic perovskite structure)", "metal_structure": "bcc", "model": "A clean film on a clean face, at 0 K. It is strained to a common cell with at least six of its atoms to a layer, and never to a smaller one or a multiple of that, even where the two lattices match, so it usually meets the face at many different sites. The work of adhesion is the work to part them, or twice the metal's surface energy if that is less. The contact angle follows from it by the Young–Dupré equation.", "method": "r²SCAN+rVV10 with PAW at 450 eV, in the DFT code. The learned potential PET-MAD searched for the face's reconstruction and the film's placing, and DFT relaxed the lowest that it found, with the ceramic's lower half held and the film's outer layers rigid. There is no dipole correction. Each material's crystal and surface energy, and an insulator's band edges, were calculated once beforehand, and aren't among this design's timed runs.", "check_against_measurements": {"summary": "The work of adhesion was compared with published wetting, mostly read at second hand (Harding 1970, Ogino 1973, Li 1992, Gladkikh 2015, and others). Nearly all is of liquid drops, whose works were divided by 0.78, the median ratio of the liquids' measured tensions to the calculated surface energies. On 46 pairs, changes were 0.73 J/m² off, against 0.84 for predicting none, but changes of substrate alone were no better than predicting none, and Fe, Co and Ni on silica came out about 1 J/m² too low. So the least change is supported only for a change of metal. A single contact angle, fitted to all pairs, does better, at 0.60. Pairs that reacted in the laboratory were left out, though some are allowed here, such as Ti on MgO. The angle was not scored, and the height and the barrier are unchecked. Three pairs that were found later, on Y₂O₃ and BaTiO₃, were missed by 0.4 to 0.6 J/m², and leave those figures nearly as they are. Only 16 of the listed crystals were compared, so the rest are unchecked, as are films of Sb, Bi and compounds.", "properties": {"work of adhesion": {"bar": "missed, with an error in a change of 0.73 J/m² where at most 0.45 was allowed, and 73% of signs right where 80% were needed", "least_change_taken_as_resolved": "0.8 J/m²"}}, "failed": {"a work of adhesion's change between two substrates": "an error in a change of 0.68 J/m², against a bar of 0.45 and 0.60 for predicting no change"}}, "warnings": ["A barrier below about 1 eV may be no barrier at all, since r²SCAN's Fermi level stops near its own conduction edge, which lies up to 0.8 eV below HSE06's.", "There is no Hubbard U, and no spin unless the metal is a magnet, so electrons that pass to the oxide's cations are poorly described."], "caution": "Some of these results are doubtful; see the notes after them.", "work_of_adhesion_J_per_m2": 0.53, "work_to_part_J_per_m2": 0.7, "work_to_part_before_sides_relax_J_per_m2": 1.38, "work_to_part_by_PET_MAD_J_per_m2": 0.65, "given_back_as_sides_relax_J_per_m2": {"film": 0.1, "ceramic": 0.58}, "contact_angle_degrees": 0, "metal_surface_energy_J_per_m2": 0.26, "ceramic_surface_energy_mean_of_both_faces_J_per_m2": 1.35, "first_layer_above_highest_ceramic_atom_angstrom": 1.51, "first_layer_to_nearest_ceramic_atom": {"Na–O": {"least_angstrom": 2.26, "mean_angstrom": 2.38, "film_atoms": 6, "film_atoms_near_the_least": 6, "near_means_within_angstrom": 0.35}, "Na–Ca": {"least_angstrom": 3.18, "mean_angstrom": 3.45, "film_atoms": 6, "film_atoms_near_the_least": 3, "near_means_within_angstrom": 0.35}, "Na–Ti": {"least_angstrom": 3.15, "mean_angstrom": 3.49, "film_atoms": 6, "film_atoms_near_the_least": 4, "near_means_within_angstrom": 0.35}}, "in_the_top_angstrom_of_a_cell_of_the_bare_face": "4 O, 2 Ca and 2 Ti", "area_angstrom2": 82.7, "film_principal_strains": [0.0542, 0.0435], "angle_as_laid_between_film_shortest_in_plane_bond_and_face_shortest_repeat_degrees": 19.3, "k_mesh": [4, 3, 1], "electron_barrier_with_HSE06_edges_eV": -0.15, "ceramic_HSE06_gap_on_its_mesh_eV": 3.94, "barrier_range_over_the_middle_atoms_eV": 1.1, "barrier_definition": "The bulk's HSE06 conduction edge, lined up on the electrostatic potential at the slab's middle atoms, less the slab's r²SCAN+rVV10 Fermi level. The range is the span of those atoms' line-ups. That span is between single sites of a thin, relaxed slab, and isn't the mean's error. In 173 test designs the innermost atoms alone moved the mean by at most about 0.25 eV.", "bulk_HSE06_and_r2SCAN_edges_seconds_on_16_CPUs": 83, "crystals": ["CaTiO₃ is indexed in Pnma, with a = 5.435 Å, b = 7.608 Å, c = 5.350 Å, as DFT relaxed it. It started from the Crystallography Open Database's entry 1567488, which PET-MAD relaxed first."], "structure_relaxed_by_PET_MAD": {"cell_angstrom": [[0.0, 7.608, 0.0], [-10.869, 0.0, 0.0], [0.0, 0.0, 31.648]], "elements": ["O", "O", "O", "O", "O", "O", "Ca", "Ca", "Ti", "Ti", "Ti", "Ti", "Ca", "Ca", "O", "O", "O", "O", "O", "O", "O", "O", "O", "O", "O", "O", "Ca", "Ca", "Ti", "Ti", "Ti", "Ti", "Ca", "Ca", "O", "O", "O", "O", "O", "O", "O", "O", "O", "O", "O", "O", "Ca", "Ca", "Ti", "Ti", "Ti", "Ti", "Ca", "Ca", "O", "O", "O", "O", "O", "O", "O", "O", "O", "O", "O", "O", "Ca", "Ca", "Ti", "Ti", "Ti", "Ti", "Ca", "Ca", "O", "O", "O", "O", "O", "O", "Na", "Na", "Na", "Na", "Na", "Na", "Na", "Na", "Na", "Na", "Na", "Na", "Na", "Na", "Na", "Na", "Na", "Na", "Na", "Na", "Na", "Na", "Na", "Na"], "positions_angstrom": [[-0.917, 3.744, 5.5], [-6.352, 3.744, 5.5], [-0.917, 0.058, 5.5], [-6.352, 0.058, 5.5], [-2.886, 5.705, 5.98], [-8.32, 5.705, 5.98], [-5.208, 1.901, 6.401], [-10.643, 1.901, 6.401], [-2.404, 7.555, 6.432], [-7.839, 7.555, 6.432], [-2.404, 3.855, 6.432], [-7.839, 3.855, 6.432], [-10.681, 5.705, 6.199], [-5.246, 5.705, 6.199], [-2.844, 1.901, 6.447], [-8.278, 1.901, 6.447], [-4.314, 3.99, 7.495], [-9.748, 3.99, 7.495], [-4.314, 7.42, 7.495], [-9.749, 7.42, 7.495], [-1.641, 4.058, 8.058], [-7.075, 4.058, 8.058], [-1.641, 7.352, 8.058], [-7.075, 7.352, 8.058], [-0.138, 1.902, 8.684], [-5.572, 1.902, 8.684], [-2.866, 5.705, 9.132], [-8.301, 5.705, 9.132], [-5.295, 0.014, 9.054], [-10.73, 0.014, 9.054], [-5.295, 3.789, 9.054], [-10.73, 3.789, 9.054], [-2.463, 1.901, 9.134], [-7.897, 1.901, 9.134], [-5.307, 5.705, 9.452], [-10.742, 5.705, 9.452], [-3.856, 3.496, 10.22], [-9.291, 3.496, 10.22], [-3.856, 0.308, 10.22], [-9.291, 0.308, 10.22], [-1.136, 3.525, 10.757], [-6.566, 3.519, 10.737], [-1.137, 0.279, 10.756], [-6.566, 0.286, 10.736], [-2.635, 5.706, 11.534], [-8.025, 5.706, 11.526], [-5.199, 1.903, 11.713], [-10.649, 1.9, 11.774], [-2.622, 0.03, 11.828], [-8.065, 0.032, 11.801], [-2.623, 3.772, 11.829], [-8.064, 3.77, 11.803], [-0.149, 5.702, 11.713], [-5.559, 5.707, 11.704], [-2.929, 1.902, 12.218], [-8.364, 1.902, 12.187], [-4.4, 4.074, 12.943], [-9.815, 4.101, 12.91], [-4.401, 7.344, 12.944], [-9.817, 7.304, 12.908], [-1.69, 3.92, 13.487], [-7.104, 3.9, 13.46], [-1.693, 7.488, 13.488], [-7.106, 7.514, 13.46], [-0.11, 1.898, 14.406], [-5.69, 1.907, 14.635], [-2.704, 5.704, 14.51], [-8.155, 5.707, 14.4], [-5.331, 7.558, 14.47], [-10.719, 7.545, 14.472], [-5.328, 3.866, 14.472], [-10.717, 3.855, 14.472], [-2.561, 1.9, 14.502], [-8.066, 1.902, 14.45], [-5.818, 5.709, 14.966], [-0.304, 5.701, 14.964], [-3.915, 3.775, 15.67], [-9.278, 3.76, 15.592], [-3.928, 0.024, 15.683], [-9.278, 0.031, 15.59], [-5.238, 5.81, 17.201], [-5.085, 9.57, 16.991], [-9.962, 9.487, 17.033], [-13.247, 7.622, 17.59], [-9.98, 5.67, 17.063], [-13.258, 11.398, 17.586], [-4.238, 4.786, 20.446], [-4.281, 8.593, 20.415], [-7.803, 7.479, 19.993], [-11.475, 6.071, 20.372], [-7.789, 11.274, 19.998], [-11.471, 9.878, 20.345], [-6.066, 6.09, 23.172], [-6.066, 9.894, 23.172], [-9.689, 8.626, 23.172], [-13.312, 7.358, 23.172], [-9.689, 4.822, 23.172], [-13.312, 11.162, 23.172], [-4.254, 4.822, 26.148], [-4.254, 8.626, 26.148], [-7.878, 7.358, 26.148], [-11.501, 6.09, 26.148], [-7.878, 11.162, 26.148], [-11.501, 9.894, 26.148]]}, "structure_relaxed_by_DFT": {"cell_angstrom": [[0.0, 7.608, 0.0], [-10.869, 0.0, 0.0], [0.0, 0.0, 31.648]], "elements": ["O", "O", "O", "O", "O", "O", "Ca", "Ca", "Ti", "Ti", "Ti", "Ti", "Ca", "Ca", "O", "O", "O", "O", "O", "O", "O", "O", "O", "O", "O", "O", "Ca", "Ca", "Ti", "Ti", "Ti", "Ti", "Ca", "Ca", "O", "O", "O", "O", "O", "O", "O", "O", "O", "O", "O", "O", "Ca", "Ca", "Ti", "Ti", "Ti", "Ti", "Ca", "Ca", "O", "O", "O", "O", "O", "O", "O", "O", "O", "O", "O", "O", "Ca", "Ca", "Ti", "Ti", "Ti", "Ti", "Ca", "Ca", "O", "O", "O", "O", "O", "O", "Na", "Na", "Na", "Na", "Na", "Na", "Na", "Na", "Na", "Na", "Na", "Na", "Na", "Na", "Na", "Na", "Na", "Na", "Na", "Na", "Na", "Na", "Na", "Na"], "positions_angstrom": [[-0.917, 3.744, 5.5], [-6.352, 3.744, 5.5], [-0.917, 0.058, 5.5], [-6.352, 0.058, 5.5], [-2.886, 5.705, 5.98], [-8.32, 5.705, 5.98], [-5.208, 1.901, 6.401], [-10.643, 1.901, 6.401], [-2.404, 7.555, 6.432], [-7.839, 7.555, 6.432], [-2.404, 3.855, 6.432], [-7.839, 3.855, 6.432], [-10.681, 5.705, 6.199], [-5.246, 5.705, 6.199], [-2.844, 1.901, 6.447], [-8.278, 1.901, 6.447], [-4.314, 3.99, 7.495], [-9.748, 3.99, 7.495], [-4.314, 7.42, 7.495], [-9.749, 7.42, 7.495], [-1.641, 4.058, 8.058], [-7.075, 4.058, 8.058], [-1.641, 7.352, 8.058], [-7.075, 7.352, 8.058], [-0.138, 1.902, 8.684], [-5.572, 1.902, 8.684], [-2.866, 5.705, 9.132], [-8.301, 5.705, 9.132], [-5.295, 0.014, 9.054], [-10.73, 0.014, 9.054], [-5.295, 3.789, 9.054], [-10.73, 3.789, 9.054], [-2.463, 1.901, 9.134], [-7.897, 1.901, 9.134], [-5.307, 5.705, 9.452], [-10.742, 5.705, 9.452], [-3.856, 3.496, 10.22], [-9.291, 3.496, 10.22], [-3.856, 0.308, 10.22], [-9.291, 0.308, 10.22], [-1.132, 3.51, 10.726], [-6.56, 3.509, 10.711], [-1.132, 0.295, 10.727], [-6.56, 0.298, 10.712], [-2.605, 5.708, 11.52], [-7.993, 5.709, 11.511], [-5.223, 1.905, 11.727], [-10.659, 1.903, 11.786], [-2.632, 0.04, 11.802], [-8.078, 0.039, 11.783], [-2.631, 3.769, 11.8], [-8.076, 3.771, 11.783], [-0.184, 5.711, 11.709], [-5.596, 5.711, 11.7], [-2.94, 1.904, 12.218], [-8.366, 1.906, 12.191], [-4.373, 4.114, 12.937], [-9.79, 4.156, 12.895], [-4.374, 7.312, 12.937], [-9.796, 7.28, 12.891], [-1.654, 3.919, 13.473], [-7.067, 3.897, 13.456], [-1.658, 7.495, 13.475], [-7.07, 7.52, 13.457], [-0.054, 1.904, 14.327], [-5.632, 1.906, 14.58], [-2.714, 5.706, 14.429], [-8.156, 5.707, 14.345], [-5.327, 7.55, 14.446], [-10.713, 7.546, 14.446], [-5.324, 3.876, 14.447], [-10.712, 3.87, 14.443], [-2.546, 1.905, 14.452], [-8.048, 1.905, 14.432], [-5.817, 5.71, 14.956], [-0.312, 5.707, 14.958], [-3.906, 3.794, 15.652], [-9.276, 3.77, 15.565], [-3.92, 0.01, 15.666], [-9.274, 0.03, 15.563], [-5.124, 5.786, 17.111], [-4.973, 9.536, 16.897], [-9.949, 9.49, 16.977], [-13.272, 7.612, 17.552], [-9.964, 5.677, 16.996], [-13.293, 11.406, 17.552], [-4.241, 4.862, 20.419], [-4.294, 8.67, 20.378], [-7.768, 7.464, 19.945], [-11.494, 6.022, 20.288], [-7.755, 11.258, 19.958], [-11.499, 9.832, 20.247], [-6.066, 6.09, 23.147], [-6.066, 9.894, 23.147], [-9.689, 8.626, 23.147], [-13.312, 7.358, 23.147], [-9.689, 4.822, 23.147], [-13.312, 11.162, 23.147], [-4.254, 4.822, 26.124], [-4.254, 8.626, 26.124], [-7.877, 7.358, 26.124], [-11.5, 6.09, 26.124], [-7.877, 11.162, 26.124], [-11.5, 9.894, 26.124]]}, "work_of_adhesion_is_capped": "The calculated work to part is larger than the metal's own work of cohesion, so the work of adhesion is the latter. The work to part is the interface's, and a margin of under about 0.1 J/m² doesn't settle which would break first.", "notes_on_the_results": {"known_limit": "The work to part is the strained film's, while the metal's surface energy is the unstrained one. The contact angle, the cap on the work of adhesion and any interface energy therefore mix the two, and may be biased where the strain changes the film's area by over 5%, as it does in this cell. The size of that bias wasn't calculated. The size of a negative barrier is unsure. Such a value says only that this method finds no barrier, with r²SCAN+rVV10's Fermi level above even HSE06's bulk conduction edge. Electrons can then enter the ceramic and bend its bands over 1 to 3 nm, so the value depends on the depth at which it's read, which here is the middle of a thin slab. On TiO₂ and titanates, and less so on NaTaO₃ and WO₃, a negative value may come more from the line-up than from bending, as it depends on which atoms place the edge. Which atoms place the edge correctly wasn't established.", "warnings": ["The first layer's atoms have moved sideways against one another by 0.7 Å in rms, so that layer has turned or rearranged under the rest of the film, and the results are for that structure. In PET-MAD this placing takes 0.65 J/m² to part, against a median of 0.65 for all 16.", "The ceramic's top, from which the height is taken, is at its highest O, and 0.27 Å above the bare face's. Of the atoms in its outer 1 Å, 5 of 8 O have risen by 0.14 to 0.27 Å, 1 of 8 O has sunk by 0.11 Å and 2 of 4 Ca have sunk by 0.27 to 0.36 Å. The rest have kept their heights within 0.1 Å."]}, "run_times": ["search of a film's placings with PET-MAD (104 atoms): 151 s on 16 vCPUs (AMD EPYC).", "r²SCAN+rVV10 relaxation of a slab, 5 runs (24 to 104 atoms): 26 to 1,002 s each on 16 vCPUs (AMD EPYC, Intel Xeon).", "r²SCAN+rVV10 levels of a slab (104 atoms): 119 s on 16 vCPUs (Intel Xeon)."]}